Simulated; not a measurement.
{"formula": "ErPO4", "space_group": "I4_1/amd", "property": "relaxed structure and ground state", "method": {"name": "optB86b-vdW", "program": "VASP 6.6.1", "in_general": "The crystal is relaxed with density functional theory in VASP, a plane-wave PAW code, using optB86b-vdW, a nonlocal van der Waals functional, with spin. DFT starts from a learned potential's guess (PET-MAD or PET-OMat) where that lies near the starting structure, and from the starting structure too where the guess goes far. A few collinear magnetic orders are tried wherever a moment survives, and the relaxation keeps the starting symmetry unless such an order lowers it. All this is at 0 K, for perfectly ordered crystals, without zero-point energy, spin–orbit coupling or a Hubbard U. VASP gives the energies, forces and stresses, and our own optimiser moves the atoms and the cell, with the stress corrected for the finite cutoff.", "caveats": ["Holding 4f in the core can leave false steps in formation energy against La and Lu, which keep it in the valence. We haven't measured them in optB86b-vdW. A frozen 4f shell overstates the lanthanides' contraction. In our r²SCAN tests against measured cells, insulators' volumes were typically 2% too large with Pr or Nd and 1 to 2% too small with Dy to Tm, against 0.5% too large with Y, La or Lu.", "Our PAW files hold the 4f electrons of Er in the core, as those of a trivalent ion, so its 4f moments and levels are left out unless a method treats that shell by name."]}, "notes": ["Er is calculated as trivalent, with its 4f electrons held in the core, so their moment and levels are left out.", "Holding 4f in the core can leave false steps in formation energy against La and Lu, which keep it in the valence. We haven't measured them in optB86b-vdW. A frozen 4f shell overstates the lanthanides' contraction. In our r²SCAN tests against measured cells, insulators' volumes were typically 2% too large with Pr or Nd and 1 to 2% too small with Dy to Tm, against 0.5% too large with Y, La or Lu."], "values": {"volume_Å3_per_atom": 11.73, "density_g_per_cm3": 6.19, "formation_energy_eV_per_atom": -3.203, "band_gap_eV": 6.07, "least_direct_gap_eV": 6.07, "magnetic_order_without_4f_moments": "none"}, "structure": {"origin_choice": 2, "cell": {"a": 6.849, "c": 6.001}, "sites": [["Er", "4a", 0, 0.75, 0.125], ["P", "4b", 0, 0.25, 0.375], ["O", "16h", 0, 0.0734, 0.2131]], "relaxed_in": "optB86b-vdW", "starting_structure": "a measured one from the Crystallography Open Database", "before_relaxation": {"space_group": "I4_1/amd", "origin_choice": 2, "cell": {"a": 6.851, "c": 5.997}, "sites": [["Er", "4a", 0, 0.75, 0.125], ["P", "4b", 0, 0.25, 0.375], ["O", "16h", 0, 0.0743, 0.216]]}}, "measured": ["Measured at an unlisted temperature: a = 6.851 Å and c = 5.997 Å (Ni et al., American Mineralogist 80, 21, 1995; COD 9001658). The relaxed volume is the same. In the measured cell, the relaxed fractional coordinates put every atom within 0.02 Å of its measured place."], "notes_on_the_results": {"notes": ["Relaxed ErPO₄: space group I4_1/amd, 12 atoms in the primitive cell, 11.73 Å³ per atom, 6.19 g/cm³", "Neighbours: Er has 8 O (4 at 2.28 and 4 at 2.36 Å) [distorted ErO₈ triangular dodecahedron]. P has 4 O at 1.55 Å. O has 1 P at 1.55 Å and 2 Er at 2.28 and 2.36 Å. The shortest Er–Er distance is 3.74 Å.", "Formation energy: −3.203 eV per atom, from hcp Er (space group P6_3/mmc), black P (space group Cmce; measured enthalpies usually start from red P or else from white P, which lies higher) and O₂ molecules.", "Magnetism: no moments survive from a start with parallel spins. Er's 4f moment is left out, since its 4f electrons are held in the core.", "Band gap (optB86b-vdW): 6.07 eV, direct, at Γ."]}, "run_times": {"this_calculation": ["VASP, optB86b-vdW single point, 2 runs (12 atoms): 52 s (32 k-points, spin-polarised, light settings) and 59 s (144 k-points) on 16 vCPUs (AMD EPYC).", "The learned potential PET-OMat, finite-difference Hessian to precondition DFT's relaxation (12 atoms): 7 s on 4 vCPUs (AMD EPYC).", "VASP, optB86b-vdW relaxation (12 atoms, 32 k-points, 3 steps): 66 s on 16 vCPUs (Intel Xeon).", "VASP, optB86b-vdW single point with band energies (12 atoms, 4×4×4 k-mesh, bands at 53 k-points): 46 s on 16 vCPUs (AMD EPYC).", "Together these used 60 vCPU-minutes."]}}